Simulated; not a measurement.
{"series": "Monolayers of α-In₂Se₃'s type, with Se–Al–Te–Al–X from the bottom", "what_changes": "the element X", "about": "These values are gathered from the members' own records, and the series may have further members that aren't given here. A pair of members is compared in the methods that have both. The methods disagree on it if two put it in opposite orders, each by more than any stated margin, and it's otherwise too close to tell if one is within that margin. Signs are counted likewise. A percentage is null where the mean size is within the margin. Agreement between methods doesn't show that they're right.", "quantities": [{"quantity": "the size of the polarisation, in pC/m", "methods_and_checks": ["Plane-wave PAW DFT in VASP, for free-standing layers with static nuclei, each in its method's own structure. Any values in HSE06 or the RPA are instead single points on the r²SCAN+rVV10 structures. Each layer's type of structure is assumed, and it may never have been made in that form. The cell is hexagonal, with 5 atoms. In the polar form the planes are stacked as AbBcA from the bottom, so that the lower metal is fourfold and the upper one sixfold, and reversal swaps those. The polar shift is the middle anion's height over the metals' mean. A metal counts as sixfold if its second distance to that anion is under 1.38 times its first, unless both metals' are over 1.3 times and they have slid over 0.3 of the lattice constant from the stacking AbCaB. The barrier is the top of the path over the polar form, with that form's lattice held. Polarisations, energies and gaps weren't checked against measurements. r²SCAN+rVV10's polar displacements are 21% off those measured in bulk crystals."], "members": [{"member": "Al₂SeTe₂ (Se–Al–Te–Al–Te from the bottom)", "note": "In r²SCAN+rVV10, r²SCAN, PBEsol and LDA another form lies lower. Its two polarities differ, and r²SCAN+rVV10's barrier back is 78 meV. In r²SCAN+rVV10, r²SCAN, PBEsol and LDA its energies are single points with 18×18 k-points, which is finer than in most cases. In PBEsol, PBEsol with spin–orbit coupling and LDA a gap is under 0.15 eV, or closed. So small a gap is rough, since the k-mesh and the smearing can move it by a few hundredths of an eV or more. Its own record lists a doubt.", "r²SCAN+rVV10": 12.4, "r²SCAN": 12.28, "PBEsol": 10.92, "LDA": 11.12, "HSE06": 12.5}, {"member": "Al₂Se₂Te (Se–Al–Te–Al–Se from the bottom)", "note": "In r²SCAN+rVV10, r²SCAN, PBEsol and LDA another form lies lower. In PBEsol and LDA its path has a deeper well, and so a climb that is greater than the barrier. In r²SCAN+rVV10, r²SCAN, PBEsol and LDA its energies are single points with 18×18 k-points, which is finer than in most cases. Its own record lists a doubt.", "r²SCAN+rVV10": 15.14, "r²SCAN": 15.12, "PBEsol": 13.61, "LDA": 13.77, "HSE06": 15.21}], "agreement": {"margin": 0.1, "all methods": {"on_each_member's_sign": {"agree": 2, "disagree": 0}, "on_each_pair's_order": {"agree": 1, "disagree": 0}}, "r²SCAN against r²SCAN+rVV10": {"on_each_member's_sign": {"agree": 2, "disagree": 0}, "on_each_pair's_order": {"agree": 1, "disagree": 0}, "mean_difference": -0.07, "mean_absolute_difference_as_percent_of_the_mean_size": 0.5, "mean_absolute_difference_in_changes_between_members_as_percent_of_their_mean_size": 3.6}, "PBEsol against r²SCAN+rVV10": {"on_each_member's_sign": {"agree": 2, "disagree": 0}, "on_each_pair's_order": {"agree": 1, "disagree": 0}, "mean_difference": -1.51, "mean_absolute_difference_as_percent_of_the_mean_size": 10.9, "mean_absolute_difference_in_changes_between_members_as_percent_of_their_mean_size": 1.8}, "LDA against r²SCAN+rVV10": {"on_each_member's_sign": {"agree": 2, "disagree": 0}, "on_each_pair's_order": {"agree": 1, "disagree": 0}, "mean_difference": -1.33, "mean_absolute_difference_as_percent_of_the_mean_size": 9.6, "mean_absolute_difference_in_changes_between_members_as_percent_of_their_mean_size": 3.3}, "HSE06 against r²SCAN+rVV10": {"on_each_member's_sign": {"agree": 2, "disagree": 0}, "on_each_pair's_order": {"agree": 1, "disagree": 0}, "mean_difference": 0.085, "mean_absolute_difference_as_percent_of_the_mean_size": 0.6, "mean_absolute_difference_in_changes_between_members_as_percent_of_their_mean_size": 1.1}}}, {"quantity": "the barrier to uniform reversal with the lattice held, in meV per cell", "methods_and_checks": ["Plane-wave PAW DFT in VASP, for free-standing layers with static nuclei, each in its method's own structure. Any values in HSE06 or the RPA are instead single points on the r²SCAN+rVV10 structures. Each layer's type of structure is assumed, and it may never have been made in that form. The cell is hexagonal, with 5 atoms. In the polar form the planes are stacked as AbBcA from the bottom, so that the lower metal is fourfold and the upper one sixfold, and reversal swaps those. The polar shift is the middle anion's height over the metals' mean. A metal counts as sixfold if its second distance to that anion is under 1.38 times its first, unless both metals' are over 1.3 times and they have slid over 0.3 of the lattice constant from the stacking AbCaB. The barrier is the top of the path over the polar form, with that form's lattice held. Polarisations, energies and gaps weren't checked against measurements. r²SCAN+rVV10's polar displacements are 21% off those measured in bulk crystals."], "members": [{"member": "Al₂SeTe₂ (Se–Al–Te–Al–Te from the bottom)", "note": "In r²SCAN+rVV10, r²SCAN, PBEsol and LDA another form lies lower. Its two polarities differ, and r²SCAN+rVV10's barrier back is 78 meV. In r²SCAN+rVV10, r²SCAN, PBEsol and LDA its energies are single points with 18×18 k-points, which is finer than in most cases. In PBEsol, PBEsol with spin–orbit coupling and LDA a gap is under 0.15 eV, or closed. So small a gap is rough, since the k-mesh and the smearing can move it by a few hundredths of an eV or more. Its own record lists a doubt.", "r²SCAN+rVV10": 159.71, "r²SCAN": 173.64, "PBEsol": 116.84, "LDA": 118.36, "HSE06": 153.92}, {"member": "Al₂Se₂Te (Se–Al–Te–Al–Se from the bottom)", "note": "In r²SCAN+rVV10, r²SCAN, PBEsol and LDA another form lies lower. In PBEsol and LDA its path has a deeper well, and so a climb that is greater than the barrier. In r²SCAN+rVV10, r²SCAN, PBEsol and LDA its energies are single points with 18×18 k-points, which is finer than in most cases. Its own record lists a doubt.", "r²SCAN+rVV10": 66.76, "r²SCAN": 80.38, "PBEsol": 29.17, "LDA": 29.49, "HSE06": 58.91}], "agreement": {"margin": 0.5, "all methods": {"on_each_member's_sign": {"agree": 2, "disagree": 0}, "on_each_pair's_order": {"agree": 1, "disagree": 0}}, "r²SCAN against r²SCAN+rVV10": {"on_each_member's_sign": {"agree": 2, "disagree": 0}, "on_each_pair's_order": {"agree": 1, "disagree": 0}, "mean_difference": 13.8, "mean_absolute_difference_as_percent_of_the_mean_size": 12.2, "mean_absolute_difference_in_changes_between_members_as_percent_of_their_mean_size": 0.3}, "PBEsol against r²SCAN+rVV10": {"on_each_member's_sign": {"agree": 2, "disagree": 0}, "on_each_pair's_order": {"agree": 1, "disagree": 0}, "mean_difference": -40.2, "mean_absolute_difference_as_percent_of_the_mean_size": 35.5, "mean_absolute_difference_in_changes_between_members_as_percent_of_their_mean_size": 5.7}, "LDA against r²SCAN+rVV10": {"on_each_member's_sign": {"agree": 2, "disagree": 0}, "on_each_pair's_order": {"agree": 1, "disagree": 0}, "mean_difference": -39.3, "mean_absolute_difference_as_percent_of_the_mean_size": 34.7, "mean_absolute_difference_in_changes_between_members_as_percent_of_their_mean_size": 4.4}, "HSE06 against r²SCAN+rVV10": {"on_each_member's_sign": {"agree": 2, "disagree": 0}, "on_each_pair's_order": {"agree": 1, "disagree": 0}, "mean_difference": -6.82, "mean_absolute_difference_as_percent_of_the_mean_size": 6.0, "mean_absolute_difference_in_changes_between_members_as_percent_of_their_mean_size": 2.2}}}, {"quantity": "the energy with sixfold metals and the middle anion centred (AbCaB) over the polar form's, on that form's lattice, in meV per cell", "methods_and_checks": ["Plane-wave PAW DFT in VASP, for free-standing layers with static nuclei, each in its method's own structure. Any values in HSE06 or the RPA are instead single points on the r²SCAN+rVV10 structures. Each layer's type of structure is assumed, and it may never have been made in that form. The cell is hexagonal, with 5 atoms. In the polar form the planes are stacked as AbBcA from the bottom, so that the lower metal is fourfold and the upper one sixfold, and reversal swaps those. The polar shift is the middle anion's height over the metals' mean. A metal counts as sixfold if its second distance to that anion is under 1.38 times its first, unless both metals' are over 1.3 times and they have slid over 0.3 of the lattice constant from the stacking AbCaB. The barrier is the top of the path over the polar form, with that form's lattice held. Polarisations, energies and gaps weren't checked against measurements. r²SCAN+rVV10's polar displacements are 21% off those measured in bulk crystals."], "members": [{"member": "Al₂SeTe₂ (Se–Al–Te–Al–Te from the bottom)", "note": "In r²SCAN+rVV10, r²SCAN, PBEsol and LDA another form lies lower. Its two polarities differ, and r²SCAN+rVV10's barrier back is 78 meV. In r²SCAN+rVV10, r²SCAN, PBEsol and LDA its energies are single points with 18×18 k-points, which is finer than in most cases. In PBEsol, PBEsol with spin–orbit coupling and LDA a gap is under 0.15 eV, or closed. So small a gap is rough, since the k-mesh and the smearing can move it by a few hundredths of an eV or more. Its own record lists a doubt.", "r²SCAN+rVV10": 238.16, "r²SCAN": 284.8, "PBEsol": 65.78, "LDA": 61.79, "HSE06": 284.39}, {"member": "Al₂Se₂Te (Se–Al–Te–Al–Se from the bottom)", "note": "In r²SCAN+rVV10, r²SCAN, PBEsol and LDA another form lies lower. In PBEsol and LDA its path has a deeper well, and so a climb that is greater than the barrier. In r²SCAN+rVV10, r²SCAN, PBEsol and LDA its energies are single points with 18×18 k-points, which is finer than in most cases. Its own record lists a doubt.", "r²SCAN+rVV10": 88.32, "r²SCAN": 130.44, "PBEsol": -70.63, "LDA": -71.3, "HSE06": 113.57}], "agreement": {"margin": 0.5, "all methods": {"on_each_member's_sign": {"agree": 1, "disagree": 1}, "on_each_pair's_order": {"agree": 1, "disagree": 0}}, "r²SCAN against r²SCAN+rVV10": {"on_each_member's_sign": {"agree": 2, "disagree": 0}, "on_each_pair's_order": {"agree": 1, "disagree": 0}, "mean_difference": 44.4, "mean_absolute_difference_as_percent_of_the_mean_size": 27.2, "mean_absolute_difference_in_changes_between_members_as_percent_of_their_mean_size": 3.0}, "PBEsol against r²SCAN+rVV10": {"on_each_member's_sign": {"agree": 1, "disagree": 1}, "on_each_pair's_order": {"agree": 1, "disagree": 0}, "mean_difference": -166.0, "mean_absolute_difference_as_percent_of_the_mean_size": 101.5, "mean_absolute_difference_in_changes_between_members_as_percent_of_their_mean_size": 9.0}, "LDA against r²SCAN+rVV10": {"on_each_member's_sign": {"agree": 1, "disagree": 1}, "on_each_pair's_order": {"agree": 1, "disagree": 0}, "mean_difference": -168.0, "mean_absolute_difference_as_percent_of_the_mean_size": 102.9, "mean_absolute_difference_in_changes_between_members_as_percent_of_their_mean_size": 11.2}, "HSE06 against r²SCAN+rVV10": {"on_each_member's_sign": {"agree": 2, "disagree": 0}, "on_each_pair's_order": {"agree": 1, "disagree": 0}, "mean_difference": 35.7, "mean_absolute_difference_as_percent_of_the_mean_size": 21.9, "mean_absolute_difference_in_changes_between_members_as_percent_of_their_mean_size": 14.0}}}, {"quantity": "the polar shift, in Å", "methods_and_checks": ["Plane-wave PAW DFT in VASP, for free-standing layers with static nuclei, each in its method's own structure. Any values in HSE06 or the RPA are instead single points on the r²SCAN+rVV10 structures. Each layer's type of structure is assumed, and it may never have been made in that form. The cell is hexagonal, with 5 atoms. In the polar form the planes are stacked as AbBcA from the bottom, so that the lower metal is fourfold and the upper one sixfold, and reversal swaps those. The polar shift is the middle anion's height over the metals' mean. A metal counts as sixfold if its second distance to that anion is under 1.38 times its first, unless both metals' are over 1.3 times and they have slid over 0.3 of the lattice constant from the stacking AbCaB. The barrier is the top of the path over the polar form, with that form's lattice held. Polarisations, energies and gaps weren't checked against measurements. r²SCAN+rVV10's polar displacements are 21% off those measured in bulk crystals."], "members": [{"member": "Al₂SeTe₂ (Se–Al–Te–Al–Te from the bottom)", "note": "In r²SCAN+rVV10, r²SCAN, PBEsol and LDA another form lies lower. Its two polarities differ, and r²SCAN+rVV10's barrier back is 78 meV. In r²SCAN+rVV10, r²SCAN, PBEsol and LDA its energies are single points with 18×18 k-points, which is finer than in most cases. In PBEsol, PBEsol with spin–orbit coupling and LDA a gap is under 0.15 eV, or closed. So small a gap is rough, since the k-mesh and the smearing can move it by a few hundredths of an eV or more. Its own record lists a doubt.", "r²SCAN+rVV10": 0.408, "r²SCAN": 0.408, "PBEsol": 0.424, "LDA": 0.42}, {"member": "Al₂Se₂Te (Se–Al–Te–Al–Se from the bottom)", "note": "In r²SCAN+rVV10, r²SCAN, PBEsol and LDA another form lies lower. In PBEsol and LDA its path has a deeper well, and so a climb that is greater than the barrier. In r²SCAN+rVV10, r²SCAN, PBEsol and LDA its energies are single points with 18×18 k-points, which is finer than in most cases. Its own record lists a doubt.", "r²SCAN+rVV10": 0.376, "r²SCAN": 0.378, "PBEsol": 0.392, "LDA": 0.388}], "agreement": {"margin": 0.01, "all methods": {"on_each_member's_sign": {"agree": 2, "disagree": 0}, "on_each_pair's_order": {"agree": 1, "disagree": 0}}, "r²SCAN against r²SCAN+rVV10": {"on_each_member's_sign": {"agree": 2, "disagree": 0}, "on_each_pair's_order": {"agree": 1, "disagree": 0}, "mean_difference": 0.001, "mean_absolute_difference_as_percent_of_the_mean_size": 0.3, "mean_absolute_difference_in_changes_between_members_as_percent_of_their_mean_size": 6.3}, "PBEsol against r²SCAN+rVV10": {"on_each_member's_sign": {"agree": 2, "disagree": 0}, "on_each_pair's_order": {"agree": 1, "disagree": 0}, "mean_difference": 0.016, "mean_absolute_difference_as_percent_of_the_mean_size": 4.1, "mean_absolute_difference_in_changes_between_members_as_percent_of_their_mean_size": 0.0}, "LDA against r²SCAN+rVV10": {"on_each_member's_sign": {"agree": 2, "disagree": 0}, "on_each_pair's_order": {"agree": 1, "disagree": 0}, "mean_difference": 0.012, "mean_absolute_difference_as_percent_of_the_mean_size": 3.1, "mean_absolute_difference_in_changes_between_members_as_percent_of_their_mean_size": 0.0}}}, {"quantity": "the gap, in eV", "methods_and_checks": ["Plane-wave PAW DFT in VASP, for free-standing layers with static nuclei, each in its method's own structure. Any values in HSE06 or the RPA are instead single points on the r²SCAN+rVV10 structures. Each layer's type of structure is assumed, and it may never have been made in that form. The cell is hexagonal, with 5 atoms. In the polar form the planes are stacked as AbBcA from the bottom, so that the lower metal is fourfold and the upper one sixfold, and reversal swaps those. The polar shift is the middle anion's height over the metals' mean. A metal counts as sixfold if its second distance to that anion is under 1.38 times its first, unless both metals' are over 1.3 times and they have slid over 0.3 of the lattice constant from the stacking AbCaB. The barrier is the top of the path over the polar form, with that form's lattice held. Polarisations, energies and gaps weren't checked against measurements. r²SCAN+rVV10's polar displacements are 21% off those measured in bulk crystals."], "members": [{"member": "Al₂SeTe₂ (Se–Al–Te–Al–Te from the bottom)", "note": "In r²SCAN+rVV10, r²SCAN, PBEsol and LDA another form lies lower. Its two polarities differ, and r²SCAN+rVV10's barrier back is 78 meV. In r²SCAN+rVV10, r²SCAN, PBEsol and LDA its energies are single points with 18×18 k-points, which is finer than in most cases. In PBEsol, PBEsol with spin–orbit coupling and LDA a gap is under 0.15 eV, or closed. So small a gap is rough, since the k-mesh and the smearing can move it by a few hundredths of an eV or more. Its own record lists a doubt.", "r²SCAN+rVV10": 0.543, "r²SCAN": 0.544, "PBEsol": 0.142, "PBEsol with spin–orbit coupling": 0.07, "LDA": 0.108, "HSE06": 0.758}, {"member": "Al₂Se₂Te (Se–Al–Te–Al–Se from the bottom)", "note": "In r²SCAN+rVV10, r²SCAN, PBEsol and LDA another form lies lower. In PBEsol and LDA its path has a deeper well, and so a climb that is greater than the barrier. In r²SCAN+rVV10, r²SCAN, PBEsol and LDA its energies are single points with 18×18 k-points, which is finer than in most cases. Its own record lists a doubt.", "r²SCAN+rVV10": 0.787, "r²SCAN": 0.834, "PBEsol": 0.475, "PBEsol with spin–orbit coupling": 0.204, "LDA": 0.423, "HSE06": 1.088}], "agreement": {"margin": 0.02, "all methods": {"on_each_member's_sign": {"agree": 2, "disagree": 0}, "on_each_pair's_order": {"agree": 1, "disagree": 0}}, "r²SCAN against r²SCAN+rVV10": {"on_each_member's_sign": {"agree": 2, "disagree": 0}, "on_each_pair's_order": {"agree": 1, "disagree": 0}, "mean_difference": 0.024, "mean_absolute_difference_as_percent_of_the_mean_size": 3.6, "mean_absolute_difference_in_changes_between_members_as_percent_of_their_mean_size": 18.9}, "PBEsol against r²SCAN+rVV10": {"on_each_member's_sign": {"agree": 2, "disagree": 0}, "on_each_pair's_order": {"agree": 1, "disagree": 0}, "mean_difference": -0.357, "mean_absolute_difference_as_percent_of_the_mean_size": 53.6, "mean_absolute_difference_in_changes_between_members_as_percent_of_their_mean_size": 36.5}, "PBEsol with spin–orbit coupling against r²SCAN+rVV10": {"on_each_member's_sign": {"agree": 2, "disagree": 0}, "on_each_pair's_order": {"agree": 1, "disagree": 0}, "mean_difference": -0.528, "mean_absolute_difference_as_percent_of_the_mean_size": 79.4, "mean_absolute_difference_in_changes_between_members_as_percent_of_their_mean_size": 45.1}, "LDA against r²SCAN+rVV10": {"on_each_member's_sign": {"agree": 2, "disagree": 0}, "on_each_pair's_order": {"agree": 1, "disagree": 0}, "mean_difference": -0.4, "mean_absolute_difference_as_percent_of_the_mean_size": 60.1, "mean_absolute_difference_in_changes_between_members_as_percent_of_their_mean_size": 29.1}, "HSE06 against r²SCAN+rVV10": {"on_each_member's_sign": {"agree": 2, "disagree": 0}, "on_each_pair's_order": {"agree": 1, "disagree": 0}, "mean_difference": 0.258, "mean_absolute_difference_as_percent_of_the_mean_size": 38.8, "mean_absolute_difference_in_changes_between_members_as_percent_of_their_mean_size": 35.2}}}]}